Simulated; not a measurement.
{"formula": "Sr3Ir7Ga2", "space_group": "R-3m", "property": "electric field gradients and quadrupole couplings", "method": {"name": "r²SCAN", "program": "dft", "known_error": "These runs use's own PAW data, which differ from the ground state's."}, "notes": ["The gradients are for atoms at rest. Vzz is the tensor's principal value of largest size. A coupling is the size of eQVzz/h, for the isotope's tabulated quadrupole moment Q (Stone, IAEA, INDC(NDS)-0833, 2021). A site's number counts its element's sites in the structure's order.", "Spin–orbit coupling is left out, which can move the gradients at and beside Ir. In our tests it moved some heavy elements' by next to nothing, and Bi's in Bi₂Se₃ by over half."], "caution": "Some of these results are doubtful; see the notes after them.", "structure": {"cell": {"a": 5.539, "c": 24.754}, "sites": [["Sr", "3a", 0, 0, 0], ["Sr", "6c", 0, 0, 0.1398], ["Ir", "3b", 0, 0, 0.5], ["Ir", "18h", 0.1632, 0.8368, 0.2526], ["Ga", "6c", 0, 0, 0.336]], "relaxed_in": "r²SCAN", "starting_structure": "a guess, made by putting other elements into another crystal's structure, and relaxing or resizing it with learned potentials"}, "values": {"sites": {"Sr1": {"Vzz_1e21_V_per_m2": 2.94, "asymmetry": 0.0, "isotope": "87Sr", "quadrupole_coupling_size_MHz": 21.7, "highest_NQR_line_MHz": 3.62}, "Sr2": {"Vzz_1e21_V_per_m2": 0.43, "asymmetry": 0.0, "isotope": "87Sr", "quadrupole_coupling_size_MHz": 3.17, "highest_NQR_line_MHz": 0.528}, "Ir1": {"Vzz_1e21_V_per_m2": -19.2, "asymmetry": 0.0, "Vzz_axis": "along c", "isotope": "191Ir", "quadrupole_coupling_size_MHz": 379, "highest_NQR_line_MHz": 190}, "Ir2": {"Vzz_1e21_V_per_m2": -21.1, "asymmetry": 0.18, "Vzz_axis": "at 56° to its shortest bond (to Ga)", "isotope": "191Ir", "quadrupole_coupling_size_MHz": 417, "highest_NQR_line_MHz": 209}, "Ga": {"Vzz_1e21_V_per_m2": -11.4, "asymmetry": 0.0, "isotope": "69Ga", "quadrupole_coupling_size_MHz": 47.3, "highest_NQR_line_MHz": 23.6}}}, "ground_state": {"method": "r²SCAN", "program": "dft", "energy_above_hull_meV_per_atom": 0, "magnetic_order": "none"}, "notes_on_the_results": {"notes": ["By Löwdin's projections in the DFT code, Ir1's d orbitals hold 7.88 electrons, and dxy + dx²−y² − (dxz + dyz)/2 − dz² is +0.35, with z along the axis of Vzz; Ir2's d orbitals hold 8.05 electrons, and dxy + dx²−y² − (dxz + dyz)/2 − dz² is +0.31, with z along the axis of Vzz. These counts move charge from anions to cations, so they compare only between sites with like neighbours, and to about 0.03 electron. A positive imbalance makes Vzz more positive, but uneven p orbitals, which aren't counted, often outweigh it.", "The gradient at Ir1 and Ir2 is less sure than the known error says.", "At Sr1, Sr2 and Ga, a coarser mesh of k-points may change the gradient by up to a quarter, or by 0.04 × 10²¹ V/m² where it is small.", "The remaining notes are on the crystal's structure and ground state.", "Spin–orbit coupling takes the ground state's density of states at the Fermi level from 0.40 to 0.50 per eV per atom."]}, "run_times": {"this_property": ["r²SCAN single point with electric field gradients (12 atoms, 864 k-points): 2.5 min on 4 vCPUs (Intel Xeon).", "r²SCAN single point with electric field gradients on a coarser k-mesh as a check (12 atoms, 500 k-points): 39 s on 4 vCPUs (Intel Xeon).", "r²SCAN single point (12 atoms, 500 k-points): 40 s on 4 vCPUs (AMD EPYC).", "Together these used 15 vCPU-minutes."]}}